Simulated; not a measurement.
{"title": "A matched pair for the selective deposition of Mo: MoO₂Cl₂, with nPrCOOH as the inhibitor, on Mo(110) and on Si₃N₄", "precursor": "MoO₂Cl₂ [dichlorodioxomolybdenum]", "inhibitor": "nPrCOOH [butanoic acid]", "co-reactant": "H₂ [hydrogen]", "series": ["Selective deposition: MoO₂Cl₂ [dichlorodioxomolybdenum], after each inhibitor, on two surfaces. The first is bare Mo(110), and the second is amorphous Si₃N₄ with 4.3 NH₂ and 4.3 NH per nm²"], "method": "Plane-wave PAW DFT, on periodic slabs. Learned potentials quenched any glass and proposed the poses and paths, and r²SCAN+rVV10 refined the lowest, so it gives the structures, bond lengths and charges. The other functionals' energies are single points on those structures, with hybrids only where the slab has a gap. A lower pose or path may exist, and only a few sorts of first reaction were searched. On a layer those were up to three sorts at what is left of the surface, and one attack on the inhibitor.", "known_errors": "Such calculations failed our test of whether they predict a measured selectivity. A kinetic rule, which we fixed beforehand, turned their energies into a call of growth on one surface, on the other, or with no selectivity. It was right for 22 of 50 published cases (44%), where always saying “no selectivity” is right for 25. Of the 25 selective cases it got 6 and had 3 backwards, and it called 9 of the other 25 selective. Where all the functionals agreed it was right for 19 of 38. On 24 further cases it got 11, as does that same guess. This tests the slabs, the energies and that rule together, and says nothing of any one energy's accuracy. The simpler comparisons of rates that are given here weren't tested themselves, and neither they nor the methods' agreement should be read as a forecast of whether or where a film grows. Each surface is one small, ideal patch, which is taken to stay as it is. A rate is that of the most reactive site that was found, however scarce, so a face with few such sites can seem as reactive as one with many. Steps, grain boundaries, dirt, later reactions, the precursor's decomposition in the gas and the growth of nuclei are left out, so a ratio of first steps' rates isn't a film's selectivity. This method's transition states missed our check against measurements: r²SCAN+rVV10 put 18 of 19, mostly of small molecules on silicon and metals, lower against the gas than experiments do, and was off by 0.38 eV on average (76% of their mean size, or 3.7 decades in a rate at 250 °C), and rev-vdW-DF2 by 0.30 eV (59%). A second check judged r²SCAN+rVV10's mean errors by pass marks that we fixed beforehand. Its measurements are mostly of small molecules, and its desorptions mostly of weakly bound ones, near 200 K. The 55 free-energy barriers to desorption from metals were 22% off, mostly too high, which passes, but is no better than guessing one value for all (rev-vdW-DF2 was 30% off, mostly too low, and misses). Without Au and Ag r²SCAN+rVV10's error is 32%, which would miss. The 31 on bare oxides and graphite were 18% off, which passes (rev-vdW-DF2 was 29% off, and misses). The 20 prefactors of desorption were 1.5 decades off, mostly too high, which only just passes, but is no better than guessing one value for all. The 16 free-energy barriers to a first reaction on metals were 26% off, mostly too low, which misses (rev-vdW-DF2 was 26% off, mostly too low, and misses). The 14 free-energy barriers to a layer's decomposition on metals were 51% off, mostly too high, which misses, and is no better than guessing one value for all (rev-vdW-DF2 was 50% off, and misses). The worst was four times too high, in a perfect layer that left its fragments no free site, and 3 more layers gave no value. The 10 chances that a precursor reacts at a collision were 4.2 decades off, too high in 8, which misses, and is no better than guessing one value for all (rev-vdW-DF2 was 4.0 decades off, too high in 8, and misses). About half of those references are our estimates from the dose that saturates a face, whereas the calculation is for its best site. The 12 chances that H₂ or CH₄ reacts at a collision with a metal were 1.6 decades off, too high in 12, which passes (rev-vdW-DF2 was 1.0 decades off, too high in 10, and passes). The 43 full layers' densities were 27% off, which misses. On metals the outcome was right for 42 of 43 molecules that react on heating, and 18 of 27 that leave whole, which misses. Another 5 of its slowest cases hadn't ended. No rate was checked for a precursor of Mo, Ru or Hf, on a native oxide, or for any precursor on a layer. The Si₃N₄ slab isn't in its lowest form. The values here count from the slab as it was prepared, unless they say otherwise.", "definitions": "Energies are electronic ones, in eV, with no zero-point term. A binding energy, a top and a reaction energy count from the surface and the molecule apart, and are negative where they lie lower. A reaction's top is its highest saddle, or what stands in for one, and its products may lie higher still. Its barrier is that top above the whole molecule's bound state, as it's given. No barrier was searched between that state and the gas or a path's start, so the desorption barrier is taken as the binding's size. A reaction's values are those of the site where its path was followed, and its product may lie lower at another. A table of the fastest reaction's rates takes each method's own fastest at each temperature. But on a layer each reaction's way in from the gas was followed too, and gives the top where it's the harder step. A layer's loss counts from the intact layer, with any co-reactant apart. It's that of one of the better-held molecules, so a weaker one may go sooner, and the last ones later. A method that has no value for it is given r²SCAN+rVV10's in the fates. Those and the uptakes are a freshly dosed layer's, before any co-reactant. A star marks what is bound to the surface, and ·H a molecule or ligand that has taken up a hydrogen.", "rates": {"about": "Rates are by transition-state theory, from each named method's energies on r²SCAN+rVV10's structures, with a value for each temperature. The spread is the range of the methods' logarithms. rev-vdW-DF2 and optB88-vdW are close kin, so their agreement shows little. Gases are ideal, with their translation, rigid rotation, symmetry number and spin. Calculated vibrations are r²SCAN+rVV10's harmonic ones, of the whole molecule and of the surface's light atoms that it engages. A small imaginary one counts as real, and any under 50 cm⁻¹ is raised to that. Vibrations from the clean face are r²SCAN+rVV10's harmonic ones for the same sort of state without the inhibitor, so they leave out any entropy that crowding takes. Estimated vibrations come from a rule of ours, which turns a gas's rigid motions into soft vibrations and is fitted to calculated ones, so their prefactors are only typical ones. On 919 calculated states, most of them outside that fit, it misses the free energy's thermal part by 12% on average (about 13-fold in a rate at 280 °C), and by far more with bulky ligands, so it's shifted to match a like calculated state where there is one. Every site is taken to cover 0.2 nm², to match the calculated one, to ignore its neighbours and to trap each molecule that strikes it while it's empty. Desorption follows from that by detailed balance. “At once” marks a constant over kT/h, about 10¹³ s⁻¹, where this theory fails and no spread is given. A reaction's rate is how fast an unreacted site is converted for good, if that were its only reaction. A product can fall back until its by-product leaves, or until a further step uses it up, which is assumed to take a second. Only the time that a site spends unreacted is counted, unless a reaction's note says otherwise, so a rate can exceed that step's. A reaction with no barrier, whose product lies below the bound molecule, is taken straight from the gas, with no wait as that molecule, so its rate is an upper limit. A layer's group that leaves as a molecule counts as lost only once it's in the gas. An H atom that splits off an arriving molecule on a metal is assumed not to return. The rate includes the wait for a molecule, so it can't exceed the collisions, and methods that all reach that limit may still differ on the barrier. Tunnelling, other conformers and a weakly bound molecule's free gliding are left out, so the spread isn't the whole error. These are single steps on an ideal face, and not rates of growth.", "celsius": [250, 400, 550], "pressures_Pa": {"precursor": 10, "inhibitor": 100, "co-reactant": 100}}, "surfaces": {"Mo(110)": {"is": "bare Mo(110)", "work_function_eV": {"r²SCAN+rVV10": 4.74}}, "Si₃N₄": {"is": "amorphous Si₃N₄ with 4.3 NH₂ and 4.3 NH per nm²", "note": "This is one patch of 1.2 nm² of one glass, whose sites differ from each other and from other patches'. Its top has tetrahedra that share an edge, which may be unusually reactive.", "slab's_band_edges_from_the_vacuum_eV": {"r²SCAN+rVV10": {"highest_filled": -4.53, "lowest_empty": -0.76}, "HSE06-D3(BJ)": {"highest_filled": -5.15, "lowest_empty": -0.75}}}}, "precursor_on_the_clean_surfaces": {"Mo(110)": {"cell": "1.12 nm², 64 atoms before the gas, 3×3 k-points and 540 eV", "doubts": ["Some of these results are doubtful; see the notes after them."], "whole_molecule": {"held_by": "4 bonds between its Mo and the face's Mo, 4 bonds between its O and the face's Mo and 5 bonds between its Cl and the face's Mo", "shortest_distances_Å": {"its Mo to the face's Mo": 2.39, "its O to the face's Mo": 1.91, "its Cl to the face's Mo": 2.51}, "its_most_stretched_bond": "Mo–Cl, by 27%", "bader_charge_of_the_bound_molecule_e": -2.42, "binding_energy_eV": {"r²SCAN+rVV10": -5.06, "rev-vdW-DF2": -4.54, "optB88-vdW": -4.52, "spread": "0.54 eV (11%)"}, "vibrations": "calculated", "desorption": {"log10_prefactor_per_second_at_400_C": 17.6, "log10_rate_constant_per_second": {"r²SCAN+rVV10": [-30.1, -19.5, -12.7], "rev-vdW-DF2": [-25.1, -15.5, -9.5], "optB88-vdW": [-24.9, -15.4, -9.4], "spread": [5.2, 4.1, 3.3]}}}, "fastest_reaction_by_r²SCAN+rVV10_at_400_C": {"equation": "MoO₂Cl₂ → MoO₂Cl* + Cl*", "doubts": ["Some of these results are doubtful; see the notes after them."], "sort": "scission of its Mo–Cl bond", "bader_charge_of_the_gas's_atoms_at_its_end_e": -2.71, "reaction_energy_eV": {"r²SCAN+rVV10": -5.98, "rev-vdW-DF2": -5.35, "optB88-vdW": -5.3, "spread": "0.68 eV (11%)"}, "vibrations": "calculated", "notes_on_the_results": {"doubts": ["No barrier was found on the path to its product, so its rate is an upper limit.", "Its reaction energy is that of a lower form of the product, to which no way was calculated."]}}, "other_reactions": [{"equation": "MoO₂Cl₂ → MoOCl* + O* + Cl*, in which further bonds part too", "doubts": ["Some of these results are doubtful; see the notes after them."], "r²SCAN+rVV10": {"reaction_energy_eV": -6.15}, "notes_on_the_results": {"doubts": ["Another proposed path, which might be lower, came to nothing in DFT.", "One of its bonds parts where no saddle was located, so its saddle is that of another stage.", "Bonds other than its own changed too, and the energies include that."]}}], "notes_on_the_results": {"doubts": ["The bound molecule has a bond far longer than in the gas (Mo–Cl, by 27%), so it's only loosely called whole.", "The single point of the bound molecule has a force of 0.18 eV/Å, where the run that made its structure had 0.02. That run had no spin, and the single point has moments."]}}, "Si₃N₄": "It isn't given here."}, "inhibitor_on_the_clean_surfaces": {"Mo(110)": {"cell": "1.12 nm², 64 atoms before the gas, 3×3 k-points and 540 eV", "whole_molecule": {"held_by": "1 bond between its C and the face's Mo and 4 bonds between its O and the face's Mo", "shortest_distances_Å": {"its C to the face's Mo": 2.16, "its O to the face's Mo": 2.14}, "its_most_stretched_bond": "C–O, by 20%", "bader_charge_of_the_bound_molecule_e": -1.04, "binding_energy_eV": {"r²SCAN+rVV10": -2.06, "rev-vdW-DF2": -1.79, "optB88-vdW": -1.84, "spread": "0.27 eV (13%)"}, "vibrations": "calculated", "desorption": {"log10_prefactor_per_second_at_400_C": 18.1, "log10_rate_constant_per_second": {"r²SCAN+rVV10": [-1.1, 3.2, 5.9], "rev-vdW-DF2": [1.5, 5.2, 7.6], "optB88-vdW": [1.0, 4.8, 7.2], "spread": [2.6, 2.0, 1.7]}}}, "fastest_reaction_by_r²SCAN+rVV10_at_400_C": {"equation": "nPrCOOH → C₄H₇O* + O* + H*, in which further bonds part too", "sort": "scission of its O–H bond", "lengths_at_its_top_Å": {"O–H, parting": 1.24}, "bader_charge_of_the_gas's_atoms_at_its_end_e": -2.72, "vibrations": "calculated", "log10_prefactor_per_second_at_400_C": 12.6, "notes_on_the_results": {"doubts": ["Bonds other than its own changed too, and the energies include that."]}}, "other_reactions": [{"equation": "nPrCOOH → C₄H₇O₂* + H*, by C–H scission", "doubts": ["Some of these results are doubtful; see the notes after them."], "notes_on_the_results": {"doubts": ["Its reaction energy is that of a lower form of the product, to which no way was calculated."]}}]}, "Si₃N₄": {"cell": "1.16 nm², 105 atoms before the gas, 1×1 k-points and 540 eV", "whole_molecule": {"held_by": "1 hydrogen bond between its H and the face's N and 2 hydrogen bonds between its O and the face's H", "shortest_distances_Å": {"its H to the face's N": 1.56, "its O to the face's H": 1.89}, "its_most_stretched_bond": "O–H, by 8%", "bader_charge_of_the_bound_molecule_e": -0.11, "binding_energy_eV": {"r²SCAN+rVV10": -1.13, "rev-vdW-DF2": -1.03, "optB88-vdW": -1.18, "HSE06-D3(BJ)": -1.19, "ωB97M-V": -1.08, "spread": "0.16 eV (14%)"}, "vibrations": "calculated", "desorption": {"log10_prefactor_per_second_at_400_C": 18.0, "log10_rate_constant_per_second": {"r²SCAN+rVV10": [8.0, 10.2, 11.6], "rev-vdW-DF2": [9.0, 11.0, 12.2], "optB88-vdW": [7.5, 9.8, 11.3], "HSE06-D3(BJ)": [7.4, 9.8, 11.2], "ωB97M-V": [8.5, 10.6, 11.9], "spread": [1.6, 1.2, 1.0]}}}, "fastest_reaction_by_r²SCAN+rVV10_at_400_C": {"equation": "NH₂* + nPrCOOH → C₄H₇O₂* + NH₃", "sort": "condensation of its O–H with the face's N–H group", "lengths_at_its_top_Å": {"O–H, parting": 2.08, "H–N, forming": 1.02, "Si–O, forming": 1.74}, "desorption_barrier_of_the_by_product_eV": {"r²SCAN+rVV10": 0.24, "rev-vdW-DF2": 0.18, "optB88-vdW": 0.22, "HSE06-D3(BJ)": 0.23, "ωB97M-V": 0.24, "spread": "0.06 eV (25%)"}, "vibrations": "calculated", "log10_prefactor_per_second_at_400_C": 13.1}, "other_reactions": [{"equation": "nPrCOOH → C₄H₇O₂* + H*, by O–H scission, opening one of the face's Si–N bonds", "notes_on_the_results": {"doubts": ["At 400 °C its product mostly falls back."]}}]}}, "inhibitor_layers": {"Mo(110)": {"form": "a layer of C₄H₇O and O from nPrCOOH, held by C–Mo and O–Mo bonds (nPrCOOH → C₄H₇O* + O* + ½ H₂)", "doubts": ["Some of these results are doubtful; see the notes after them."], "molecules_in_the_cell": 6, "molecules_per_nm2": 3.9, "height_Å": 5.7, "bonds_to_the_face_of_its_largest_fragment": {"C–Mo": {"for_each_molecule": 3.0, "mean_Å": 2.28}, "O–Mo": {"for_each_molecule": 2.2, "mean_Å": 2.17}}, "share_of_the_face_hidden_from_above": 0.97, "widest_opening_from_above_Å": 0.7, "widest_opening_with_one_missing_Å": 2.4, "energy_of_adding_the_first_eV": {"r²SCAN+rVV10": -4.09, "rev-vdW-DF2": -3.81, "optB88-vdW": -3.86, "spread": "0.28 eV (7%)"}, "loss_by_heat": {"equation": "C₄H₇O* → C₃H₇* + CO*", "doubts": ["An acid's layer on a metal may also decompose by C–O or C–H scission, which wasn't searched, and so may go far sooner than this.", "Some of these results are doubtful; see the notes after them."], "reaction_energy_eV": {"r²SCAN+rVV10": 1.34, "rev-vdW-DF2": 1.34, "optB88-vdW": 1.33, "spread": "0.01 eV (1%)"}, "vibrations": "calculated and estimated", "log10_rate_of_crossing_its_top_per_molecule_per_second": {"r²SCAN+rVV10": [-0.2, 2.8, 4.7], "rev-vdW-DF2": [-0.1, 2.8, 4.7], "optB88-vdW": [0.0, 3.0, 4.9], "spread": [0.2, 0.2, 0.2]}, "notes_on_the_results": {"doubts": ["By r²SCAN+rVV10 at 400 °C its product mostly falls back, so its rate of crossing is an upper limit on its decomposing by this path.", "In C₄H₇O* → C₃H₇* + CO* nothing was followed to the gas. Its products lie where the path ended, which may be far above their lowest places. So the molecule may decompose nearly as fast as it crosses that top."]}}, "loss_by_H₂": {"equation": "C₄H₇O* + H₂ → C₄H₈O + H* (one of its paths)", "doubts": ["Some of these results are doubtful; see the notes after them."], "reaction_energy_with_the_by_product_in_the_gas_eV": {"r²SCAN+rVV10": 0.97, "rev-vdW-DF2": 0.9, "optB88-vdW": 1.03, "spread": "0.13 eV (13%)"}, "vibrations": "calculated", "log10_rate_per_molecule_per_second": {"r²SCAN+rVV10": [-0.6, 0.9, 1.6], "rev-vdW-DF2": [-0.6, 0.6, 1.3], "optB88-vdW": [-1.2, 0.4, 1.2], "spread": [0.6, 0.5, 0.4]}, "notes_on_the_results": {"doubts": ["One of its bonds parts where no saddle was located, so its saddle is that of another stage.", "The layer is crowded, in that its weakest molecule gains 1.3 eV less than a lone one in r²SCAN+rVV10. Any one molecule's loss can relieve that, so a fast loss may only thin the layer."]}}, "notes_on_the_results": {"doubts": ["A lone molecule's first product reacted further as DFT relaxed it, and the layer is of what it became. In a crowded layer that might not happen."]}}, "Si₃N₄": {"form": "a layer of C₄H₇O₂ from nPrCOOH, held by O–Si bonds, in place of some of the face's NH₂ (nPrCOOH + NH₂* → C₄H₇O₂* + NH₃)", "molecules_in_the_cell": 5, "molecules_per_nm2": 4.3, "height_Å": 4.5, "bonds_to_the_face": {"O–Si": {"for_each_molecule": 1.0, "mean_Å": 1.67}}, "hydrogen_bonds": {"the face's N–H to its O": {"for_each_molecule": 0.6, "mean_Å": 2.08}}, "share_of_the_face_hidden_from_above": 0.94, "widest_opening_from_above_Å": 1.7, "widest_opening_with_one_missing_Å": 3.1, "face's_protons_left_in_the_cell": {"N–H": 5}, "energy_of_adding_the_first_eV": {"r²SCAN+rVV10": -0.9, "rev-vdW-DF2": -0.82, "optB88-vdW": -0.98, "HSE06-D3(BJ)": -0.88, "ωB97M-V": -0.96, "spread": "0.16 eV (18%)"}, "loss_by_heat": {"equation": "C₄H₇O₂* + H* → C₃H₈ + CO₂*", "doubts": ["Some of these results are doubtful; see the notes after them."], "reaction_energy_with_the_by_product_in_the_gas_eV": {"r²SCAN+rVV10": 0.63, "rev-vdW-DF2": 0.49, "optB88-vdW": 0.7, "HSE06-D3(BJ)": 0.58, "ωB97M-V": 0.76, "spread": "0.27 eV (43%)"}, "vibrations": "calculated", "log10_rate_per_molecule_per_second": {"r²SCAN+rVV10": [-20.3, -12.8, -8.0], "rev-vdW-DF2": [-18.4, -11.4, -6.9], "optB88-vdW": [-19.3, -12.0, -7.4], "HSE06-D3(BJ)": [-21.8, -14.0, -9.0], "ωB97M-V": [-24.2, -15.8, -10.5], "spread": [5.8, 4.4, 3.6]}, "notes_on_the_results": {"doubts": ["The layer is crowded, in that its weakest molecule gains 0.3 eV less than a lone one in r²SCAN+rVV10. Any one molecule's loss can relieve that, so a fast loss may only thin the layer."]}}, "loss_by_H₂": {"equation": "C₄H₇O₂* + H₂ → nPrCOOH + H*", "doubts": ["Some of these results are doubtful; see the notes after them."], "reaction_energy_with_the_by_product_in_the_gas_eV": {"r²SCAN+rVV10": 1.23, "rev-vdW-DF2": 1.07, "optB88-vdW": 1.37, "HSE06-D3(BJ)": 1.02, "ωB97M-V": 1.34, "spread": "0.35 eV (28%)"}, "vibrations": "calculated", "log10_rate_per_molecule_per_second": {"r²SCAN+rVV10": [-14.5, -10.6, -8.1], "rev-vdW-DF2": [-13.9, -10.1, -7.7], "optB88-vdW": [-14.9, -10.9, -8.3], "HSE06-D3(BJ)": [-14.0, -10.2, -7.8], "ωB97M-V": [-17.0, -12.5, -9.6], "spread": [3.1, 2.4, 1.9]}, "notes_on_the_results": {"doubts": ["The layer is crowded, in that its weakest molecule gains 0.3 eV less than a lone one in r²SCAN+rVV10. Any one molecule's loss can relieve that, so a fast loss may only thin the layer."]}}}}, "precursor_on_a_full_layer": {"Mo(110)": {"note": "These take the layer as given, though r²SCAN+rVV10 doesn't show it to stay at 400 or 550 °C.", "cell": "1.54 nm², with 166 atoms in the slab and its layer, 2×2 k-points and a cutoff of 540 eV", "doubts": ["Some of these results are doubtful; see the notes after them."], "whole_molecule": {"held_by": "bonding of its O to the face's Mo, bonding of its Mo to an inhibitor's O and bonding of its Mo to the face's Mo", "shortest_distances_Å": {"its O to the face's Mo": 1.99, "its Mo to an inhibitor's O": 2.18}, "height_of_its_Mo_above_the_undisturbed_layer's_highest_heavy_atom_Å": -2.0, "bader_charge_of_the_bound_molecule_e": -0.66, "binding_energy_eV": {"r²SCAN+rVV10": -1.42, "rev-vdW-DF2": -0.89, "optB88-vdW": -1.16, "spread": "0.53 eV (37%)"}, "vibrations": "estimated", "desorption": {"log10_prefactor_per_second_at_400_C": 18.2, "log10_rate_constant_per_second": {"r²SCAN+rVV10": [5.5, 8.4, 10.1], "rev-vdW-DF2": [10.6, 12.3, "at once"], "optB88-vdW": [8.1, 10.3, 11.7], "spread": [5.1, 3.9, null]}}}, "other_reactions": [{"equation": "[O]* + MoO₂Cl₂ → Cl* + [O]MoO₂Cl*, where the inhibitor's group is in square brackets", "doubts": ["What leaves is a radical, with one unpaired electron.", "Some of these results are doubtful; see the notes after them."], "notes_on_the_results": {"doubts": ["At 400 °C its product mostly falls back.", "The surface without what leaves was built afresh from the undisturbed layer, which gave a lower form than the search's own. No path to that form was searched."]}}], "notes_on_the_results": {"doubts": ["The whole precursor binds more strongly once it has entered between the inhibitors, which is listed as a reaction.", "The search moved inhibitors by up to 1.9 Å across the face, and the energies include that. No barrier to those moves was calculated, so the layer may block more than this shows."]}}}, "precursor_on_a_layer_with_one_molecule_missing": {"Mo(110)": {"note": "These take the layer as given, though r²SCAN+rVV10 doesn't show it to stay at 400 or 550 °C.", "cell": "1.54 nm², with 153 atoms in the slab and its layer, 2×2 k-points and a cutoff of 540 eV", "not_searched": ["No further reaction was searched, since in the learned potential the precursor reacts freely with the face itself."], "whole_molecule": {"held_by": "bonding of its Mo to the face's Mo, bonding of its O to the face's Mo and bonding of its Mo to an inhibitor's O", "shortest_distances_Å": {"its Mo to an inhibitor's O": 2.09, "its O to the face's Mo": 2.06, "its Mo to the face's Mo": 2.68}, "height_of_its_Mo_above_the_undisturbed_layer's_highest_heavy_atom_Å": -2.6, "bader_charge_of_the_bound_molecule_e": -0.84, "binding_energy_eV": {"r²SCAN+rVV10": -2.78, "rev-vdW-DF2": -2.35, "optB88-vdW": -2.53, "spread": "0.43 eV (15%)"}, "vibrations": "estimated", "desorption": {"log10_prefactor_per_second_at_400_C": 18.2, "log10_rate_constant_per_second": {"r²SCAN+rVV10": [-7.6, -1.8, 1.8], "rev-vdW-DF2": [-3.4, 1.5, 4.5], "optB88-vdW": [-5.2, 0.1, 3.3], "spread": [4.2, 3.3, 2.7]}}}, "fastest_reaction_by_r²SCAN+rVV10_at_400_C": {"equation": "MoO₂Cl₂ → MoO₂Cl* + Cl*", "doubts": ["Some of these results are doubtful; see the notes after them."], "sort": "scission of its Mo–Cl bond", "reaction_energy_eV": {"r²SCAN+rVV10": -2.38, "rev-vdW-DF2": -2.01, "optB88-vdW": -2.14, "spread": "0.37 eV (16%)"}, "vibrations": "from the clean face and estimated", "notes_on_the_results": {"doubts": ["No barrier was found on the path to its product. By r²SCAN+rVV10 at 400 °C its product mostly falls back, so its rate rests on the assumed further step, and would be higher if that is quicker, as when its parts move apart on the metal or one of them desorbs.", "That nothing hinders its way from the gas is the learned potential's finding alone."]}}}, "Si₃N₄": {"cell": "1.16 nm², with 145 atoms in the slab and its layer, 1×1 k-points and a cutoff of 540 eV", "doubts": ["Some of these results are doubtful; see the notes after them."], "whole_molecule": {"held_by": "bonding of its Mo to an inhibitor's O", "shortest_distances_Å": {"its Mo to an inhibitor's O": 2.32}, "height_of_its_Mo_above_the_undisturbed_layer's_highest_heavy_atom_Å": -0.9, "bader_charge_of_the_bound_molecule_e": -0.08, "binding_energy_eV": {"r²SCAN+rVV10": -0.86, "rev-vdW-DF2": -0.66, "optB88-vdW": -0.88, "HSE06-D3(BJ)": -0.88, "ωB97M-V": -0.88, "spread": "0.22 eV (26%)"}, "vibrations": "estimated", "desorption": {"log10_prefactor_per_second_at_400_C": 17.8, "log10_rate_constant_per_second": {"r²SCAN+rVV10": [9.4, 11.3, 12.5], "rev-vdW-DF2": [11.4, 12.8, "at once"], "optB88-vdW": [9.2, 11.2, 12.4], "HSE06-D3(BJ)": [9.2, 11.1, 12.3], "ωB97M-V": [9.2, 11.2, 12.4], "spread": [2.2, 1.7, null]}}}, "fastest_reaction_by_r²SCAN+rVV10_at_400_C": {"equation": "N–H* + MoO₂Cl₂ → N–MoO₂Cl* + HCl", "sort": "exchange of its Cl with the face's N–H", "lengths_at_its_top_Å": {"N–H, parting": 1.42, "Mo–Cl, parting": 3.54, "Mo–N, forming": 2.03}, "reaction_energy_with_the_by_product_in_the_gas_eV": {"r²SCAN+rVV10": 0.51, "rev-vdW-DF2": 0.65, "optB88-vdW": 0.53, "HSE06-D3(BJ)": 0.36, "ωB97M-V": 0.43, "spread": "0.29 eV (57%)"}, "desorption_barrier_of_the_by_product_eV": {"r²SCAN+rVV10": 0.24, "rev-vdW-DF2": 0.21, "optB88-vdW": 0.29, "HSE06-D3(BJ)": 0.21, "ωB97M-V": 0.24, "spread": "0.08 eV (33%)"}, "vibrations": "calculated and estimated", "log10_prefactor_per_second_at_400_C": 13.2}, "other_reactions": [{"equation": "[C₄H₇O₂]* + MoO₂Cl₂ → Cl* + [C₄H₇O₂]MoO₂Cl, where the inhibitor's group is in square brackets", "doubts": ["Some of these results are doubtful; see the notes after them."], "r²SCAN+rVV10": {"reaction_energy_with_the_by_product_in_the_gas_eV": 0.5}, "notes_on_the_results": {"doubts": ["Its saddle is so flat that the precursor's and the reacting atoms' vibrations show no unstable mode, so it may be only a shoulder.", "The surface without what leaves was built afresh from the undisturbed layer, which gave a lower form than the search's own. No path to that form was searched."]}}], "notes_on_the_results": {"doubts": ["D3's coefficients for Mo switch near these structures, by a step of about 0.13 eV for each such atom, so HSE06-D3(BJ)'s values are less sure."]}}}, "comparison": {"about": "These are calculated steps on ideal slabs, and no forecast of whether or where a film grows, even where the methods agree. A rule that we built on such steps called 22 of 50 published cases of selective deposition rightly (44%), where always saying “no selectivity” gets 25. What follows comes from the same states as the rates above. The precursor's uptake is how often an empty site gains it for at least a second. Where the bound molecule stays that long, every collision is assumed to count, less any that a calculated saddle before that state turns back. Otherwise it's the collisions times the chance of its likeliest reaction that leaves its central atom there. It has a range where a product can fall back or carry that atom off, or where the whole molecule, if it ignored its neighbours, would fill most sites but leaves within a second, as the further step that uses that state up takes a second or no time. Where r²SCAN+rVV10 has a by-product leave within that second, its calculated exit is the further step, and gives no range. By our own criterion the inhibitor stays where a lone molecule takes the layer's form within 100 s at 100 Pa, and then can't return to the gas within a second. A form that loses an H to a metal, or an acidic one to a bare metallic nitride's N or a metal's adsorbed O (whose hop to the metal is assumed), stays instead unless it's over 0.2 eV uphill in free energy, with that H adsorbed or gone as H₂ at 0.1 Pa, and always where we lack the H's energy. The layer is then taken to be complete, unless heat removes one of its molecules, or takes one over the top of a scission on a metal (other than a β hydrogen's), within a second, which may only thin it, and the precursor then has no rate. Nor has it where a form that wouldn't last crosses such a top, or loses one of two fragments other than H, sooner than it returns to the gas. Otherwise, where no form stays the surface is taken to be clean, though a few molecules may still break there, and where only another form does, whose layer wasn't calculated, the precursor has no rate. A layer is full by our own cut-off on what a further molecule gains, and a missing molecule's site is as it was before the inhibitor came. Further bonds, cross-links and reactions of a molecule's leftover ligands are left out, and only a few sorts of loss were searched. A form that has given off a by-product is assumed not to return, though on a hydroxylated oxide it might, by taking a neighbouring OH's proton.", "the_inhibitor's_fate": {"Mo(110)": {"note": "These leave out a possible way of decomposing, which wasn't searched.", "r²SCAN+rVV10": ["stays as fragments", "thins or decomposes", "thins or decomposes"], "rev-vdW-DF2": ["stays as fragments", "thins or decomposes", "thins or decomposes"], "optB88-vdW": ["may decompose", "thins or decomposes", "thins or decomposes"]}, "Si₃N₄": {"r²SCAN+rVV10": ["stays", "stays", "stays"], "rev-vdW-DF2": ["stays", "stays", "stays"], "optB88-vdW": ["stays", "stays", "stays"], "HSE06-D3(BJ)": ["stays", "stays", "stays"], "ωB97M-V": ["stays", "stays", "stays"]}}, "at_400_C": {"the inhibitor": "By r²SCAN+rVV10, on Mo(110) the inhibitor thins or decomposes, and on Si₃N₄ it stays. On Mo(110) heat breaks up a better-held molecule of the layer in very roughly 10^-3 s (C₄H₇O* → C₃H₇* + CO*, +1.3 eV), though its fragments may rejoin. What that leaves can differ from the calculated gap. On Mo(110) H₂ removes a better-held molecule of the layer in very roughly 10^-1 s (C₄H₇O* + H₂ → C₄H₈O + H* (one of its paths), +1.0 eV), which may only thin it, as it's crowded. What that leaves can differ from the calculated gap. On Mo(110) the layer is of what a lone molecule went on to become (nPrCOOH → C₄H₇O* + O* + ½ H₂) after scission of its O–H bond, which might not happen in a crowd."}}, "run_times": {"about": "Measured hours of all the calculations that this pair draws on, most of which other records share. A card is a GPU.", "programs": ["dft", "dft", "PET-MAD-S 1.6.0", "simple-dftd3 1.7"], "r²SCAN+rVV10": {"core_hours": 2073.95}, "rev-vdW-DF2": {"core_hours": 219.64}, "optB88-vdW": {"core_hours": 215.17}, "HSE06-D3(BJ)": {"core_hours": 43.48, "card_hours": 0.07}, "ωB97M-V": {"core_hours": 135.77, "card_hours": 0.1}, "searches, and other runs": {"core_hours": 640.46, "card_hours": 0.23}}}